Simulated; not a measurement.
{"formula": "V2CoPt3", "space_group": "Cmmm", "property": "magnetic moments under pressure", "method": {"name": "r²SCAN, from cells of slightly less and more volume with the shape and atoms relaxed, at 0 K", "program": "dft", "known_error": "In our tests of r²SCAN on three strongly magnetic metals, the net moment's fall with pressure was within 12% of the measured one in two of them, but three times too small in YFe₂, and in 29 crystals whose d ln m/d ln V was 1 or more, another meta-GGA found no magnetic order in half, and typically differed by a factor of two in the rest."}, "notes": ["r²SCAN can give V, Cr or Mn moments that are too large, or that the real metal lacks, and may then make it far too soft. In one test, on ten metals in which a third or more of the atoms were of those elements and had at least 1 μB, three bulk moduli were 24 to 43% below the measured ones, and the rest within 18%.", "The values leave out spin–orbit coupling.", "The remaining notes are on the crystal's structure and ground state.", "r²SCAN puts the magnetic metals Cr, Fe and Co too low in energy beside many of their compounds, so one that has been made can seem unstable, most of all where that element is among its competing phases.", "r²SCAN can give a metal moments that are too large, or that the real one lacks, and can choose the wrong order.", "r²SCAN's large moments on V made several metals' volumes over 5% too large in our tests."], "values": {"log_moment_slope_with_log_volume": 1.65, "hydrostatic_bulk_modulus_GPa": 215}, "structure": {"cell": {"a": 3.833, "b": 11.501, "c": 3.812}, "sites": [["V", "4i", 0, 0.3367, 0], ["Co", "2a", 0, 0, 0], ["Pt", "2c", 0.5, 0, 0.5], ["Pt", "4j", 0, 0.1658, 0.5]], "relaxed_in": "r²SCAN", "starting_structure": "a calculated one from the Alexandria database"}, "ground_state": {"method": "r²SCAN", "program": "dft", "energy_above_hull_meV_per_atom": 56, "magnetic_order": "antiferromagnetic"}, "notes_on_the_results": {"notes": ["With 2% less and more volume (steps of 0.02 in ln V), and the shape and atoms relaxed, in the same magnetic order, the pressure changes by +4.52 and −4.08 GPa, which is a bulk modulus of 215 GPa. Each 1% of volume changes a by 0.32%, b by 0.37% and c by 0.31%.", "The integral of the spin density's size, which is 0.99 μB per atom, changes by −3.39% when squeezed and by +3.22% when stretched, so d ln m/d ln V is 1.65."]}, "run_times": {"this_property": ["r²SCAN relaxation in a fixed cell, 8 runs (12 atoms, 486 k-points, spin-polarised): from 20 s (2 steps) to 53 s (3 steps) on 16 vCPUs (Intel Xeon), summing to 4.4 min."]}}